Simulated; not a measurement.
{"formula": "C11H16Cl2CuN4", "space_group": "P-1", "property": "refractive index and optical absorption", "method": {"name": "r²SCAN+rVV10 by independent particles, moved to HSE06's gap, without excitons, local fields, phonons or spin–orbit coupling", "program": "dft", "known_error": "We have no test on magnets, and in our tests on 54 other crystals with direct gaps over 1.2 eV, it missed the refractive index measured below the gap by 3% on average."}, "notes": ["The onsets share the error of HSE06's gap. In our tests on 44 magnetic insulators of 3d metals, HSE06 missed the measured gap, mostly an edge of absorption, by 0.7 eV on average, and was usually too wide.", "Coordinates of k are in the reciprocal axes of the conventional cell.", "The remaining notes are on the crystal's structure and ground state.", "r²SCAN binds monovalent Cu in halides too weakly against divalent Cu and the metal, by 0.3 to 0.5 eV for each Cu atom in our tests against measurement. So it makes the real CuCl, CuBr and CuI unstable, and halides with less Cu too stable.", "Without a U, the gap in r²SCAN+rVV10 of a compound with moments on an open d shell can be several times too narrow.", "r²SCAN+rVV10 can choose the wrong magnetic order, or give one to a crystal that really has none."], "caution": "Some of these results are doubtful; see the notes after them.", "structure": {"cell": {"a": 8.645, "b": 8.741, "c": 9.554, "alpha": 80.71, "beta": 63.15, "gamma": 86.55}, "sites": [["N", "2i", 0.0609, 0.1352, 0.1824], ["N", "2i", 0.2248, 0.1422, 0.1615], ["N", "2i", 0.2397, 0.7163, 0.6392], ["N", "2i", 0.4008, 0.7137, 0.628], ["H", "2i", -0.004, 0.4108, 0.7017], ["H", "2i", 0.0381, 0.3924, 0.3576], ["H", "2i", 0.0681, 0.823, 0.0979], ["H", "2i", 0.0946, 0.4615, 0.156], ["H", "2i", 0.1605, 0.6908, 0.9606], ["H", "2i", 0.1895, 0.8925, 0.8934], ["H", "2i", 0.2159, 0.2528, 0.7139], ["H", "2i", 0.2559, 0.0971, 0.2512], ["H", "2i", 0.2861, 0.3742, 0.4212], ["H", "2i", 0.3385, 0.5745, 0.3571], ["H", "2i", 0.3856, 0.4474, 0.2173], ["H", "2i", 0.4271, 0.2562, 0.6925], ["H", "2i", 0.4017, 0.8095, 0.1614], ["H", "2i", 0.4388, 0.6723, 0.033], ["H", "2i", 0.4392, 0.8716, 0.9628], ["H", "2i", 0.4725, 0.8138, 0.5924], ["Cu", "2i", 0.1313, 0.9169, 0.6031], ["C", "2i", 0.0006, 0.5294, 0.7218], ["C", "2i", 0.0634, 0.1919, 0.0425], ["C", "2i", 0.0971, 0.8031, 0.9786], ["C", "2i", 0.1773, 0.5706, 0.6943], ["C", "2i", 0.2342, 0.236, 0.9302], ["C", "2i", 0.2971, 0.3004, 0.758], ["C", "2i", 0.3035, 0.4738, 0.716], ["C", "2i", 0.3343, 0.2006, 0.0114], ["C", "2i", 0.3823, 0.4581, 0.3312], ["C", "2i", 0.4448, 0.5711, 0.6731], ["C", "2i", 0.4764, 0.7874, 0.0394], ["Cl", "2i", 0.01, 0.1571, 0.5775], ["Cl", "2i", 0.3873, 0.9965, 0.3867]], "relaxed_in": "r²SCAN+rVV10", "starting_structure": "a measured one from the Crystallography Open Database"}, "values": {"refractive_index_at_long_wavelengths": 1.73, "electronic_permittivity": 2.98, "refractive_index_at_589_nm": 1.76, "refractive_index_at_589_nm_by_polarisation": {"at 38° from c": 1.64, "at 46° from b": 1.8, "at 13° from a": 1.82}, "birefringence_at_long_wavelengths": 0.165, "birefringence_at_589_nm": 0.18, "abbe_number": 29, "onset_of_direct_absorption_at_1_per_μm_eV": 3.21, "onset_above_band_gap_eV": 0.01, "onset_of_direct_absorption_at_10_per_μm_eV": 5.27, "direct_absorption_at_589_nm_per_μm": 0, "efficiency_of_an_ideal_solar_cell_0.5_μm_thick_by_direct_absorption_percent": 2.1}, "ground_state": {"method": "r²SCAN+rVV10", "program": "dft", "energy_above_hull_meV_per_atom": 184, "magnetic_order": "antiferromagnetic", "kind_of_order_is_decided_in_this_method": false}, "notes_on_the_results": {"notes": ["Every transition is moved up by 1.62 eV, which makes the least direct gap 3.21 eV, as in HSE06. That is also its band gap, to within 0.02 eV.", "The transition across r²SCAN+rVV10's least direct gap, at the zone-boundary point k = (0.5, −0.5, 0), is weak: its Kane energy 2|p|²/m is 0.02 eV, as a mean over polarisations. No transition at that point up to 3.0 eV higher has a mean Kane energy of 1 eV.", "Some polarisation reaches 1 per μm at 3.21 eV, and at 6.24 eV all of them do, a spread of 3.03 eV. The first polarisation lies at 47° from b and the last at 37° from c, 86° apart. In between, the strongest absorption falls back to 0.00 per μm, at 5.03 eV.", "Up to 10 eV, the mean ε₂, smoothed by 0.1 eV, has 5 peaks, of which the lowest in energy and the most prominent are 0.26 at 3.5 eV, 1.2 at 5.8 eV, 3.6 at 6.9 eV and 2.1 at 8.8 eV.", "Sunlight (AM1.5G) offers 1.1 mA/cm² above the band gap of 3.20 eV, of which a film 500 nm thick on a mirror, with no reflection at its front, absorbs 0.8. With only the radiative loss of a perfect absorber with that gap, a film's efficiency would be 2.1%. That is as uncertain as the absorption near the edge.", "The shift exceeds the gap that it corrects, so the strength of the absorption near the edge is uncertain. Where that absorption is strong, the index is uncertain too, even at long wavelengths. In a magnet one shift for all transitions is crude, and those within an ion's own shell, which colour many such crystals, are missing. Local fields would lower the index and the absorption most for light polarised perpendicular to its chains.", "The remaining notes are on the crystal's structure and ground state.", "The magnetic order is undecided, since the lowest states are too close to rank with confidence.", "The gap depends on the order: in r²SCAN+rVV10 and on the same k-points, another state, with a net moment of 1.0 μB per formula unit, has a gap that is 0.10 eV narrower."]}, "run_times": {"this_property": ["HSE06 single point with band energies (68 atoms, 18 k-points, bands at 6 k-points, spin-polarised): 2.4 min on 32 vCPUs (AMD EPYC).", "r²SCAN+rVV10 single point with independent-particle optics, 2 runs (68 atoms, 72 k-points, spin-polarised): 4.6 min (1 k-point for the optics, 87 empty bands) and 60 min (158 empty bands, k·p interpolation between the k-points) on 16 vCPUs (AMD EPYC).", "Together these used 18 vCPU-hours."]}}